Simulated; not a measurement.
{"formula": "C7H7NO", "space_group": "P2_1/c", "property": "electric field gradients and quadrupole couplings", "method": {"name": "r²SCAN+rVV10", "program": "dft", "known_error": "In our tests on 74 crystals, 83 quadrupole couplings of various elements lay typically 10% from the measured ones, and within 25% four times in five, though small ones can be far off."}, "notes": ["The gradients are for atoms at rest. Vzz is the tensor's principal value of largest size. A coupling is the size of eQVzz/h, for the isotope's tabulated quadrupole moment Q (Stone, IAEA, INDC(NDS)-0833, 2021). A site's number counts its element's sites in the structure's order.", "Our tests had no ²H, and no ¹⁴N in a molecule. Where water or a CH₃, NH₃ or NH₄ group turns, a measured coupling is an average, and can be far smaller.", "The remaining notes are on the crystal's structure and ground state.", "In a crystal of molecules, the gap in r²SCAN+rVV10 was typically 35 to 45% narrower than by G₀W₀ in our tests."], "values": {"sites": {"C1": {"Vzz_1e21_V_per_m2": 1.12, "asymmetry": 0.72}, "C2": {"Vzz_1e21_V_per_m2": 1.22, "asymmetry": 0.68}, "C3": {"Vzz_1e21_V_per_m2": -2.41, "asymmetry": 0.4}, "C4": {"Vzz_1e21_V_per_m2": 1.26, "asymmetry": 0.47}, "C5": {"Vzz_1e21_V_per_m2": 3.86, "asymmetry": 0.79}, "C6": {"Vzz_1e21_V_per_m2": 2.1, "asymmetry": 0.37}, "C7": {"Vzz_1e21_V_per_m2": -2.54, "asymmetry": 0.73}, "H1": {"Vzz_1e21_V_per_m2": 2.7, "asymmetry": 0.03, "isotope": "2H", "quadrupole_coupling_size_MHz": 0.187, "highest_NQR_line_MHz": 0.141}, "H2": {"Vzz_1e21_V_per_m2": 2.74, "asymmetry": 0.01, "isotope": "2H", "quadrupole_coupling_size_MHz": 0.189, "highest_NQR_line_MHz": 0.142}, "H3": {"Vzz_1e21_V_per_m2": 2.68, "asymmetry": 0.02, "isotope": "2H", "quadrupole_coupling_size_MHz": 0.185, "highest_NQR_line_MHz": 0.14}, "H4": {"Vzz_1e21_V_per_m2": 2.62, "asymmetry": 0.04, "isotope": "2H", "quadrupole_coupling_size_MHz": 0.181, "highest_NQR_line_MHz": 0.137}, "H5": {"Vzz_1e21_V_per_m2": 3.04, "asymmetry": 0.07, "isotope": "2H", "quadrupole_coupling_size_MHz": 0.21, "highest_NQR_line_MHz": 0.161}, "H6": {"Vzz_1e21_V_per_m2": 2.9, "asymmetry": 0.05, "isotope": "2H", "quadrupole_coupling_size_MHz": 0.2, "highest_NQR_line_MHz": 0.153}, "H7": {"Vzz_1e21_V_per_m2": 2.83, "asymmetry": 0.1, "isotope": "2H", "quadrupole_coupling_size_MHz": 0.195, "highest_NQR_line_MHz": 0.151}, "O": {"Vzz_1e21_V_per_m2": -15.1, "asymmetry": 0.04, "isotope": "17O", "quadrupole_coupling_size_MHz": 9.33, "highest_NQR_line_MHz": 2.8}, "N": {"Vzz_1e21_V_per_m2": -3.85, "asymmetry": 0.3, "Vzz_axis": "at 89° to its shortest bond (to C)", "isotope": "14N", "quadrupole_coupling_size_MHz": 1.9, "highest_NQR_line_MHz": 1.57}}}, "structure": {"cell": {"a": 7.158, "b": 12.808, "c": 6.5, "beta": 109.97}, "sites": [["C", "4e", 0.089, 0.0703, 0.234], ["C", "4e", 0.12, 0.1476, 0.4249], ["C", "4e", 0.1987, 0.525, 0.844], ["C", "4e", 0.2508, 0.6237, 0.8048], ["C", "4e", 0.2475, 0.0923, 0.6299], ["C", "4e", 0.3733, 0.6659, 0.0116], ["C", "4e", 0.3924, 0.5926, 0.1716], ["H", "4e", -0.0195, 0.1701, 0.4465], ["H", "4e", 0.0686, 0.554, 0.3505], ["H", "4e", 0.149, 0.1005, 0.1119], ["H", "4e", 0.1941, 0.2198, 0.4056], ["H", "4e", 0.2098, 0.6629, 0.6491], ["H", "4e", 0.4423, 0.7421, 0.0386], ["H", "4e", 0.4734, 0.5919, 0.3453], ["O", "4e", 0.308, 0.124, 0.8171], ["N", "4e", 0.2848, 0.507, 0.0667]], "relaxed_in": "r²SCAN+rVV10", "starting_structure": "a measured one from the Crystallography Open Database"}, "ground_state": {"method": "r²SCAN+rVV10", "program": "dft", "energy_above_hull_meV_per_atom": 192, "magnetic_order": "none"}, "notes_on_the_results": {"notes": ["By Löwdin's projections, N's p orbital along the axis of Vzz holds 1.46 electrons, and the two across it 1.20 each on average. These counts move charge from anions to cations, so they compare only between sites with like neighbours, and to about 0.03 electron. In our tests such counts followed large changes of a gradient, but not always those of about 10%.", "The remaining notes are on the crystal's structure and ground state.", "Its volume ends 6% smaller than in the measured structure from which it began. The calculation leaves out thermal and zero-point expansion."]}, "run_times": {"this_property": ["r²SCAN+rVV10 single point with electric field gradients (64 atoms, 90 k-points): 22 s on 16 vCPUs (AMD EPYC).", "r²SCAN+rVV10 single point (64 atoms, 90 k-points): 29 s on 16 vCPUs (AMD EPYC).", "Together these used 14 vCPU-minutes."]}}